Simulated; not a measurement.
{"formula": "Mg4PtAg3", "space_group": "P4/mmm", "property": "optical response and colour of a metal", "method": {"name": "r²SCAN", "program": "dft", "known_error": "In our tests on 21 metals, its reflectance near 633 nm missed the measured one by 4 percentage points in the median, but by 19 to 28 in copper, TiN and AuAl₂, and in an earlier test by 38 in VN."}, "notes": ["The spectrum is that of independent particles, without local fields or spin–orbit coupling. The free electrons' damping isn't calculated, but taken as 0.1 eV. The transitions between bands are smeared by 0.1 eV, and their lifetimes, which would smooth peaks and dips, are left out.", "A reflectance is a flat surface's at normal incidence, and the colour is that of its mirror reflection in daylight. They and ε are means over polarisations. The film is free-standing and has that mean ε, and the sunlight is AM1.5G. The sphere is far smaller than the wavelength, and a value for a range is a mean over photon energy. The dip is the lowest clear local minimum from 390 to 750 nm, and its place is only rough.", "r²SCAN puts the filled d bands of Ag too high, so any transitions from them begin too low, in a true metal by some tenths of an eV.", "The lowest plasmon is taken as the first energy at which ε₁ rises through zero with an ε₂ under 2, or under 5 if that zero is sharp. The strongest peak of energy loss can lie far higher."], "values": {"unscreened_plasma_energy_of_free_electrons_eV": 7.62, "least_unscreened_plasma_energy_over_polarisations_eV": 7.46, "polarisation_of_plasmon_and_onset": "none, as they are those of the mean ε", "lowest_plasmon_eV": 7.8, "interband_onset_eV": null, "reflectance_percent": {"450 nm": 74, "550 nm": 76, "633 nm": 78, "650 nm": 78}, "permittivity_at_633_nm": {"ε1": -17, "ε2": 11}, "dip_in_reflectance": {"wavelength_nm": 510, "reflectance_percent": 68}, "interband_ε2": {"0.5 eV": 68, "0.75 eV": 31, "1 eV": 23, "1.25 eV": 10, "1.5 eV": 9.2, "2 eV": 10, "3 eV": 5.2, "5 eV": 3.7}, "plasmonic_quality_−ε1/ε2_at_633_nm": 1.5, "colour_CIELAB": {"L*": 89, "a*": 3, "b*": 1, "C*": 3}, "sunlight_absorbed_by_an_opaque_piece_percent": 18, "daylight_through_a_10_nm_film_percent": 33, "width_of_hyperbolic_range_eV": 0.0, "absorption_of_a_small_sphere_in_water_um2_per_um3": {"400 to 700 nm": 18, "700 to 1350 nm": 2.3}, "mean_interband_ε2_from_800_to_2500_nm": 24}, "structure": {"cell": {"a": 4.594, "c": 6.562}, "sites": [["Mg", "4i", 0, 0.5, 0.2394], ["Pt", "1a", 0, 0, 0], ["Ag", "1b", 0, 0, 0.5], ["Ag", "1c", 0.5, 0.5, 0], ["Ag", "1d", 0.5, 0.5, 0.5]], "relaxed_in": "r²SCAN", "starting_structure": "a calculated one from the Alexandria database"}, "ground_state": {"method": "r²SCAN", "program": "dft", "energy_above_hull_meV_per_atom": 5, "magnetic_order": "none"}, "notes_on_the_results": {"notes": ["The free electrons' plasma energy is 7.62 eV (7.7 across c and 7.5 along c). With the transitions between bands, the lowest plasmon lies at 7.80 eV, where the mean ε₁ rises through zero and ε₂, with the free electrons' part, is 1.8. By axis, the lowest plasmons are: 7.77 eV across c and 7.85 eV along c.", "Up to 8 eV, the mean ε₂ of the transitions between bands has local peaks of 13 at 1.8 eV and 3.7 at 5.0 eV. It is already over 1 at 0.3 eV, the lowest energy that is looked at, so no onset is given. A clear window, in which it stays under 1 just above the plasmon, is looked for only where the plasmon lies under 5 eV.", "At 633 nm, depending on the polarisation, it reflects 76% across c and 81% along c, a contrast of 5 points.", "Between 0.5 and 5 eV, a small sphere of it in water absorbs with its most prominent peak at 4.13 eV, where its cross-section for each volume is 160 μm² per μm³ and ε is −3.0 + 2.7i. The sphere's plasmon needs ε₁ near −3.5 and a small ε₂.", "From 7.78 eV to 7.84 eV, ε₁ is negative for one polarisation and positive for another. But to count as hyperbolic it has to be larger in size than ε₂ in both, and no such range is 0.05 eV wide. Within that stretch it comes nearest at 7.82 eV, where ε is 0.03 + 1.9i across c and −0.02 + 1.6i along c."]}, "run_times": {"this_property": ["r²SCAN single point with independent-particle optics (8 atoms, 490 k-points, 245-point k-mesh for the optics, 107 bands, k·p interpolation between the k-points): 60 s on 4 vCPUs (AMD EPYC)."]}}